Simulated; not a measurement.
{"formula": "BaRhCu2", "space_group": "R3m", "property": "electric field gradients and quadrupole couplings", "method": {"name": "r²SCAN", "program": "dft", "known_error": "In our tests on 74 crystals, 83 quadrupole couplings of various elements lay typically 10% from the measured ones, and within 25% four times in five, though small ones can be far off."}, "notes": ["The gradients are for atoms at rest. Vzz is the tensor's principal value of largest size. A coupling is the size of eQVzz/h, for the isotope's tabulated quadrupole moment Q (Stone, IAEA, INDC(NDS)-0833, 2021). A site's number counts its element's sites in the structure's order."], "caution": "Some of these results are doubtful; see the notes after them.", "values": {"sites": {"Ba": {"Vzz_1e21_V_per_m2": -13.4, "asymmetry": 0.0, "isotope": "137Ba", "quadrupole_coupling_size_MHz": 76.5, "highest_NQR_line_MHz": 38.3}, "Rh": {"Vzz_1e21_V_per_m2": 7.03, "asymmetry": 0.0}, "Cu1": {"Vzz_1e21_V_per_m2": 4.1, "asymmetry": 0.0, "Vzz_axis": "along c", "isotope": "63Cu", "quadrupole_coupling_size_MHz": 21.8, "highest_NQR_line_MHz": 10.9}, "Cu2": {"Vzz_1e21_V_per_m2": 7.59, "asymmetry": 0.0, "Vzz_axis": "along c", "isotope": "63Cu", "quadrupole_coupling_size_MHz": 40.4, "highest_NQR_line_MHz": 20.2}}}, "structure": {"cell": {"a": 4.318, "c": 16.189}, "sites": [["Ba", "3a", 0, 0, 0], ["Rh", "3a", 0, 0, 0.1816], ["Cu", "3a", 0, 0, 0.5025], ["Cu", "3a", 0, 0, 0.8173]], "relaxed_in": "r²SCAN", "starting_structure": "a calculated one from the Alexandria database"}, "ground_state": {"method": "r²SCAN", "program": "dft", "energy_above_hull_meV_per_atom": 0, "magnetic_order": "none"}, "notes_on_the_results": {"notes": ["By Löwdin's projections, Cu1's d orbitals hold 9.73 electrons, and dxy + dx²−y² − (dxz + dyz)/2 − dz² is −0.08, with z along the axis of Vzz; Cu2's d orbitals hold 9.74 electrons, and dxy + dx²−y² − (dxz + dyz)/2 − dz² is −0.04, with z along the axis of Vzz. These counts move charge from anions to cations, so they compare only between sites with like neighbours, and to about 0.03 electron. A positive imbalance makes Vzz more positive, but uneven p orbitals, which aren't counted, often outweigh it.", "At Ba and Rh, a coarser mesh of k-points may change the gradient by up to a quarter, or by 0.04 × 10²¹ V/m² where it is small."]}, "run_times": {"this_property": ["r²SCAN single point with electric field gradients, 2 runs (4 atoms): 20 s (5,324 k-points) and 37 s (12,544 k-points) on 16 vCPUs (AMD EPYC).", "r²SCAN single point (4 atoms, 2,560 k-points): 43 s on 4 vCPUs (AMD EPYC).", "Together these used 18 vCPU-minutes."]}}